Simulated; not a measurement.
{"material": "ScRu on AlGaN₂(10-10)", "family": "contacts to nitride semiconductors", "design": {"semiconductor": "AlGaN2", "face": "(10-10)", "contact": "ScRu"}, "name": "ScRu on AlGaN₂(10-10)", "semiconductor": "AlGaN2", "semiconductor_face": "(10-10)", "contact": "ScRu", "contact_structure": "relaxed from COD 1523180", "contact_space_group": "Pm-3m", "spin": "none, so any magnetic order is left out", "terminating_element": null, "segregated_element": null, "method": "Periodic cells of alternating semiconductor and contact, each with two interfaces and its own orientation of the contact, which takes the strain. The learned potential PET-MAD chose each cell's endings and arrangement. Our DFT code then relaxed all but the semiconductor's middle in r²SCAN (PAW, 480 eV). A barrier joins r²SCAN's Fermi level to the bulk's HSE06 band edges through the electrostatic potential in that middle, with spin–orbit coupling in the valence edge. It is the named face's, and the interface energy is the mean of that face's and the opposite one's. The interface energy is against the bulk semiconductor and the strained contact, whose strain energy is the learned potential's, at the chemical potentials given, which are in the middle of any range that is left free, and against the pure element for any added atoms. That with no reservoir has each cell at the potentials that favour it least, of those that the two crystals allow with the difference between the two mixed elements held as given. A relaxation has settled once its forces are under 0.12 eV/Å and the next step promises under 0.03 eV, or once they are under 0.35 eV/Å and two steps have gained under 0.03 eV.", "check_against_measurements": {"summary": "This method failed its comparison with measurements on such contacts. Against published electron barriers of 13 contacts on GaN and AlN, it was 1.16 eV off (root mean square), though studies of n-type and p-type layers differ by more than that among themselves. Within one study, the difference between two contacts was 1.00 eV off, which is worse than the 0.42 eV of predicting none. AlGaN₂, BN, most compounds and interface energies are unchecked. That comparison came before the search was made to favour stoichiometric faces, and a rerun of most of its cases was still worse than predicting none. The calculated gaps of GaN and AlN are 3.15 and 5.61 eV, against a measured 3.43 (Liu et al., MRS Proceedings) and 6.02 (Physical Review B 82, 075208, 2010). So these values are this method's, and aren't known to be a real contact's.", "properties": {}}, "notes": ["this face is nonpolar, but the ordered crystal's two sides differ, so the barrier is one side's, and is rough, as the potential's slope in the semiconductor's middle is followed in a straight line to the face", "every interface is clean and at 0 K; the search lets the outer 3 to 4 Å of each crystal mix, which for a reactive metal can take up most or all of the contact, as that may be only 11 Å thick", "the search is short and can miss the lowest arrangement, and the barriers have no image lowering or band bending", "the k-mesh is shifted to leave out the zone's centre, so states at a band's very edge aren't sampled; a negative barrier means that the Fermi level lies in the band, and its size is rough", "VASP supplied the band edges' small steps from the k-mesh to the true extrema, and the spin–orbit shift", "the two mixed elements' chemical potentials differ as the energies of formation of AlN and GaN do, or as nearly as the contact allows", "in choosing the cells, any more or less N than a stoichiometric face has was priced at whichever end of the semiconductor's range of chemical potentials favours it least", "AlGaN₂ is an ordered crystal, which stands for the alloy with equal parts"], "caution": "Some of these results are doubtful; see the notes after them.", "electron_barrier_eV": 1.54, "hole_barrier_eV": 2.64, "hse06_band_gap_eV": 4.18, "interface_energy_J_per_m2": -0.27, "interface_energy_with_no_reservoir_J_per_m2": 0.41, "values_are": "means over the cells", "cells_without_a_result": 0, "barrier_standard_error_eV": 0.27, "barrier_standard_error_is": "from the 0.27 eV by which such a contact's cells usually scatter", "chemical_potentials_against_the_elements_eV": {"Al": -2.6, "Ga": -0.65, "N": -0.65, "Sc": -0.58, "Ru": -0.58}, "cells": [{"contact_face": "(100)", "contact_strains_percent": [6.4, -1.5], "area_angstrom2": 64.1, "formula": "Al36Ga37N76Ru24Sc30", "electron_barrier_eV": 1.54, "hole_barrier_eV": 2.64, "interface_energy_J_per_m2": -0.27, "rough_electron_barrier_at_the_opposite_face_eV": 1.5, "k_mesh": [4, 4, 1], "largest_force_eV_per_angstrom": 0.119, "relaxation_settled": true, "thickest_mixed_layer_angstrom": 2.4, "contact_atoms": 54, "contact_atoms_over_3.6_angstrom_from_the_semiconductors": 29, "structure_from_the_learned_potential": {"lattice_angstrom": [[6.291, 0.0, 0.0], [0.0, 10.195, 0.0], [1.549, 4.975, 39.767]], "species": ["Sc", "Sc", "Sc", "Sc", "Sc", "Sc", "Ru", "Ru", "Ru", "Ru", "Ru", "Ru", "Ga", "Sc", "Sc", "Sc", "Sc", "Sc", "N", "N", "Ga", "Ga", "N", "N", "Sc", "N", "N", "Al", "Al", "N", "N", "Al", "Al", "N", "N", "Ga", "Ga", "N", "N", "Ga", "Ga", "Al", "N", "N", "Al", "Al", "N", "Al", "N", "N", "N", "N", "N", "Ga", "Ga", "Ga", "Ga", "Al", "N", "Al", "N", "Al", "N", "Al", "N", "Ga", "N", "Ga", "N", "Ga", "N", "Ga", "N", "Al", "N", "Al", "N", "Al", "N", "Al", "N", "Ga", "N", "Ga", "N", "Ga", "N", "Ga", "N", "Al", "N", "Al", "N", "Al", "N", "Al", "N", "Ga", "N", "Ga", "N", "Ga", "N", "Ga", "N", "Al", "N", "Al", "N", "Al", "N", "Al", "N", "Ga", "N", "Ga", "N", "Ga", "N", "Ga", "N", "Al", "N", "Al", "N", "Al", "N", "Al", "N", "Ga", "N", "Ga", "N", "Ga", "N", "Ga", "N", "Al", "Al", "Al", "Al", "N", "N", "N", "N", "N", "N", "N", "N", "Ga", "Ga", "Ga", "Ga", "Al", "Al", "Al", "Al", "N", "N", "N", "N", "N", "N", "Ga", "Ga", "N", "N", "Sc", "Sc", "Sc", "Sc", "Sc", "Sc", "Ru", "Ru", "Ru", "Ru", "Ru", "Ru", "Sc", "Sc", "Sc", "Sc", "Sc", "Sc", "Ru", "Ru", "Ru", "Ru", "Ru", "Ru", "Sc", "Sc", "Sc", "Sc", "Sc", "Sc", "Ru", "Ru", "Ru", "Ru", "Ru", "Ru"], "cartesian_positions_angstrom": [[4.724, 7.787, -17.849], [1.578, 1.119, -17.592], [1.577, 4.396, -17.554], [4.722, 4.451, -17.548], [4.723, 1.064, -17.534], [1.578, 7.741, -17.604], [0.095, 9.41, -16.182], [3.059, 9.408, -16.181], [0.032, 6.165, -15.952], [3.115, 6.169, -15.948], [6.274, 2.791, -15.799], [3.157, 2.791, -15.798], [4.724, 7.939, -15.209], [4.715, 4.706, -14.453], [1.574, 0.658, -14.46], [1.57, 4.564, -14.418], [4.72, 0.448, -14.419], [1.54, 7.312, -13.312], [0.034, 5.775, -13.22], [3.089, 5.777, -13.218], [6.208, 2.512, -13.222], [3.226, 2.51, -13.222], [0.01, 0.596, -13.071], [3.139, 0.593, -13.071], [4.689, 7.172, -12.729], [6.277, 8.214, -11.466], [3.164, 8.217, -11.455], [0.03, 5.091, -11.398], [3.105, 5.087, -11.397], [6.286, 3.204, -11.405], [3.146, 3.201, -11.404], [0.003, 10.133, -11.36], [3.148, 10.134, -11.358], [4.714, 5.716, -10.543], [1.569, 5.664, -10.467], [1.57, 2.477, -10.478], [4.717, 2.485, -10.464], [1.573, 0.519, -10.427], [4.72, 0.52, -10.418], [1.574, 7.639, -10.424], [4.724, 7.702, -10.27], [4.717, 5.09, -8.655], [4.717, 3.204, -8.676], [1.572, 3.193, -8.677], [1.572, 5.079, -8.635], [1.574, 10.2, -8.606], [1.572, 8.297, -8.632], [4.719, 10.226, -8.585], [4.719, 8.329, -8.537], [6.285, 5.667, -7.747], [3.148, 5.667, -7.747], [3.141, 0.586, -7.709], [0.005, 0.586, -7.709], [3.142, 2.548, -7.729], [0.003, 2.548, -7.729], [3.126, 7.628, -7.682], [0.02, 7.628, -7.68], [3.145, 0.013, -5.888], [3.142, 8.31, -5.901], [3.148, 5.1, -5.898], [3.145, 3.211, -5.923], [0.002, 0.013, -5.888], [0.004, 8.31, -5.9], [-0.002, 5.1, -5.898], [-0.0, 3.211, -5.923], [1.573, 7.647, -4.994], [1.573, 5.681, -4.994], [1.573, 2.55, -4.994], [1.573, 0.584, -4.994], [4.718, 7.647, -4.994], [4.718, 5.681, -4.994], [4.718, 2.55, -4.994], [4.718, 0.584, -4.994], [4.718, 0.012, -3.178], [4.718, 8.314, -3.178], [4.718, 5.109, -3.178], [4.718, 3.217, -3.178], [1.573, 0.012, -3.178], [1.573, 8.314, -3.178], [1.573, 5.109, -3.178], [1.573, 3.217, -3.178], [3.145, 7.647, -2.27], [3.145, 5.681, -2.27], [3.145, 2.55, -2.27], [3.145, 0.584, -2.27], [0.0, 7.647, -2.27], [0.0, 5.681, -2.27], [0.0, 2.55, -2.27], [0.0, 0.584, -2.27], [0.0, 0.012, -0.454], [0.0, 8.314, -0.454], [0.0, 5.109, -0.454], [0.0, 3.217, -0.454], [3.145, 0.012, -0.454], [3.145, 8.314, -0.454], [3.145, 5.109, -0.454], [3.145, 3.217, -0.454], [4.718, 7.647, 0.454], [4.718, 5.681, 0.454], [4.718, 2.55, 0.454], [4.718, 0.584, 0.454], [1.573, 7.647, 0.454], [1.573, 5.681, 0.454], [1.573, 2.55, 0.454], [1.573, 0.584, 0.454], [1.573, 0.012, 2.27], [1.573, 8.314, 2.27], [1.573, 5.109, 2.27], [1.573, 3.217, 2.27], [4.718, 0.012, 2.27], [4.718, 8.314, 2.27], [4.718, 5.109, 2.27], [4.718, 3.217, 2.27], [0.0, 7.647, 3.178], [0.0, 5.681, 3.178], [0.0, 2.55, 3.178], [0.0, 0.584, 3.178], [3.145, 7.647, 3.178], [3.145, 5.681, 3.178], [3.145, 2.55, 3.178], [3.145, 0.584, 3.178], [3.145, 0.012, 4.994], [3.145, 8.314, 4.994], [3.145, 5.109, 4.994], [3.145, 3.217, 4.994], [0.0, 0.012, 4.994], [0.0, 8.314, 4.994], [0.0, 5.109, 4.994], [0.0, 3.217, 4.994], [1.573, 7.654, 5.9], [1.572, 5.69, 5.895], [1.573, 2.555, 5.902], [1.572, 0.588, 5.906], [4.718, 7.654, 5.9], [4.718, 5.69, 5.896], [4.718, 2.555, 5.902], [4.718, 0.588, 5.906], [4.719, 5.106, 7.676], [1.573, 5.106, 7.676], [4.719, 10.207, 7.692], [1.574, 10.207, 7.692], [4.718, 3.213, 7.744], [1.573, 3.213, 7.744], [1.573, 8.314, 7.748], [4.719, 8.314, 7.748], [6.291, 5.682, 8.582], [3.146, 5.682, 8.582], [6.291, 0.599, 8.603], [3.146, 0.599, 8.603], [6.292, 7.652, 8.651], [3.146, 7.652, 8.652], [6.291, 2.562, 8.668], [3.146, 2.562, 8.668], [0.001, 5.005, 10.314], [3.146, 5.005, 10.314], [6.292, 0.085, 10.376], [3.147, 0.085, 10.376], [6.293, 8.348, 10.507], [3.148, 8.348, 10.507], [6.29, 3.141, 10.538], [3.144, 3.141, 10.538], [4.719, 5.603, 11.271], [1.573, 5.603, 11.271], [1.575, 7.621, 11.432], [4.722, 7.621, 11.432], [1.574, 0.466, 11.493], [4.719, 0.466, 11.493], [1.572, 2.629, 11.806], [4.717, 2.629, 11.806], [0.004, 9.533, 12.892], [3.15, 9.531, 12.892], [3.154, 5.783, 12.982], [6.3, 5.781, 12.983], [1.572, 7.714, 14.229], [4.718, 7.714, 14.229], [1.576, 0.917, 14.255], [4.718, 0.916, 14.255], [4.718, 4.204, 14.339], [1.577, 4.204, 14.339], [0.0, 2.554, 15.748], [3.146, 2.555, 15.768], [6.289, 9.404, 15.927], [3.144, 9.402, 15.927], [6.291, 6.047, 15.977], [3.146, 6.05, 15.973], [4.708, 4.301, 17.413], [4.709, 0.907, 17.414], [4.714, 7.704, 17.478], [1.572, 4.301, 17.413], [1.571, 0.907, 17.414], [1.564, 7.704, 17.477], [3.136, 2.616, 18.979], [3.136, 9.399, 19.054], [3.136, 5.994, 19.057], [6.282, 2.619, 18.907], [6.282, 9.412, 19.054], [6.281, 5.981, 19.071], [4.689, 4.329, 20.582], [4.689, 0.879, 20.585], [4.716, 7.708, 20.672], [1.572, 4.329, 20.582], [1.571, 0.879, 20.585], [1.544, 7.708, 20.672]]}, "structure_relaxed_in_r2scan": {"lattice_angstrom": [[6.291, 0.0, 0.0], [0.0, 10.195, 0.0], [1.569, 4.992, 39.598]], "species": ["Sc", "Sc", "Sc", "Sc", "Sc", "Sc", "Ru", "Ru", "Ru", "Ru", "Ru", "Ru", "Ga", "Sc", "Sc", "Sc", "Sc", "Sc", "N", "N", "Ga", "Ga", "N", "N", "Sc", "N", "N", "Al", "Al", "N", "N", "Al", "Al", "N", "N", "Ga", "Ga", "N", "N", "Ga", "Ga", "Al", "N", "N", "Al", "Al", "N", "Al", "N", "N", "N", "N", "N", "Ga", "Ga", "Ga", "Ga", "Al", "N", "Al", "N", "Al", "N", "Al", "N", "Ga", "N", "Ga", "N", "Ga", "N", "Ga", "N", "Al", "N", "Al", "N", "Al", "N", "Al", "N", "Ga", "N", "Ga", "N", "Ga", "N", "Ga", "N", "Al", "N", "Al", "N", "Al", "N", "Al", "N", "Ga", "N", "Ga", "N", "Ga", "N", "Ga", "N", "Al", "N", "Al", "N", "Al", "N", "Al", "N", "Ga", "N", "Ga", "N", "Ga", "N", "Ga", "N", "Al", "N", "Al", "N", "Al", "N", "Al", "N", "Ga", "N", "Ga", "N", "Ga", "N", "Ga", "N", "Al", "Al", "Al", "Al", "N", "N", "N", "N", "N", "N", "N", "N", "Ga", "Ga", "Ga", "Ga", "Al", "Al", "Al", "Al", "N", "N", "N", "N", "N", "N", "Ga", "Ga", "N", "N", "Sc", "Sc", "Sc", "Sc", "Sc", "Sc", "Ru", "Ru", "Ru", "Ru", "Ru", "Ru", "Sc", "Sc", "Sc", "Sc", "Sc", "Sc", "Ru", "Ru", "Ru", "Ru", "Ru", "Ru", "Sc", "Sc", "Sc", "Sc", "Sc", "Sc", "Ru", "Ru", "Ru", "Ru", "Ru", "Ru"], "cartesian_positions_angstrom": [[4.717, 7.723, -17.774], [1.574, 1.198, -17.522], [1.573, 4.405, -17.46], [4.719, 4.457, -17.463], [4.717, 1.123, -17.47], [1.575, 7.633, -17.539], [0.18, 9.335, -16.185], [2.965, 9.332, -16.176], [0.032, 6.154, -15.802], [3.115, 6.154, -15.8], [6.285, 2.81, -15.75], [3.153, 2.81, -15.749], [4.721, 7.983, -15.198], [4.719, 4.642, -14.388], [1.573, 0.638, -14.413], [1.573, 4.511, -14.32], [4.718, 0.385, -14.407], [1.575, 7.326, -13.68], [0.032, 5.787, -13.214], [3.115, 5.787, -13.215], [6.192, 2.496, -13.215], [3.245, 2.496, -13.215], [0.002, 0.601, -13.041], [3.144, 0.601, -13.041], [4.72, 7.181, -12.767], [6.244, 8.244, -11.403], [3.192, 8.244, -11.404], [0.035, 5.119, -11.398], [3.111, 5.119, -11.398], [6.289, 3.228, -11.395], [3.147, 3.228, -11.395], [-0.006, 10.14, -11.338], [3.152, 10.14, -11.338], [4.718, 5.72, -10.506], [1.573, 5.678, -10.454], [1.573, 2.5, -10.493], [4.718, 2.516, -10.472], [1.573, 0.546, -10.413], [4.718, 0.56, -10.395], [1.573, 7.649, -10.488], [4.718, 7.713, -10.274], [4.718, 5.102, -8.663], [4.718, 3.212, -8.657], [1.573, 3.203, -8.667], [1.573, 5.096, -8.65], [1.573, 10.2, -8.614], [1.573, 8.299, -8.637], [4.718, 10.234, -8.587], [4.718, 8.336, -8.518], [6.288, 5.676, -7.735], [3.148, 5.676, -7.735], [3.139, 0.593, -7.698], [0.007, 0.593, -7.698], [3.14, 2.552, -7.735], [0.005, 2.552, -7.735], [3.121, 7.637, -7.694], [0.024, 7.637, -7.695], [3.144, 0.013, -5.894], [3.141, 8.311, -5.891], [3.147, 5.103, -5.909], [3.145, 3.212, -5.912], [0.002, 0.013, -5.895], [0.005, 8.311, -5.891], [-0.002, 5.103, -5.909], [0.0, 3.212, -5.912], [1.573, 7.647, -4.994], [1.573, 5.681, -4.994], [1.573, 2.55, -4.994], [1.573, 0.584, -4.994], [4.718, 7.647, -4.994], [4.718, 5.681, -4.994], [4.718, 2.55, -4.994], [4.718, 0.584, -4.994], [4.718, 0.012, -3.178], [4.718, 8.314, -3.178], [4.718, 5.109, -3.178], [4.718, 3.217, -3.178], [1.573, 0.012, -3.178], [1.573, 8.314, -3.178], [1.573, 5.109, -3.178], [1.573, 3.217, -3.178], [3.145, 7.647, -2.27], [3.145, 5.681, -2.27], [3.145, 2.55, -2.27], [3.145, 0.584, -2.27], [0.0, 7.647, -2.27], [0.0, 5.681, -2.27], [0.0, 2.55, -2.27], [0.0, 0.584, -2.27], [0.0, 0.012, -0.454], [0.0, 8.314, -0.454], [0.0, 5.109, -0.454], [0.0, 3.217, -0.454], [3.145, 0.012, -0.454], [3.145, 8.314, -0.454], [3.145, 5.109, -0.454], [3.145, 3.217, -0.454], [4.718, 7.647, 0.454], [4.718, 5.681, 0.454], [4.718, 2.55, 0.454], [4.718, 0.584, 0.454], [1.573, 7.647, 0.454], [1.573, 5.681, 0.454], [1.573, 2.55, 0.454], [1.573, 0.584, 0.454], [1.573, 0.012, 2.27], [1.573, 8.314, 2.27], [1.573, 5.109, 2.27], [1.573, 3.217, 2.27], [4.718, 0.012, 2.27], [4.718, 8.314, 2.27], [4.718, 5.109, 2.27], [4.718, 3.217, 2.27], [0.0, 7.647, 3.178], [0.0, 5.681, 3.178], [0.0, 2.55, 3.178], [0.0, 0.584, 3.178], [3.145, 7.647, 3.178], [3.145, 5.681, 3.178], [3.145, 2.55, 3.178], [3.145, 0.584, 3.178], [3.145, 0.012, 4.994], [3.145, 8.314, 4.994], [3.145, 5.109, 4.994], [3.145, 3.217, 4.994], [0.0, 0.012, 4.994], [0.0, 8.314, 4.994], [0.0, 5.109, 4.994], [0.0, 3.217, 4.994], [1.573, 7.652, 5.914], [1.573, 5.691, 5.884], [1.573, 2.555, 5.915], [1.573, 0.591, 5.89], [4.718, 7.652, 5.914], [4.718, 5.691, 5.884], [4.718, 2.555, 5.915], [4.718, 0.591, 5.89], [4.718, 5.114, 7.686], [1.572, 5.114, 7.686], [4.718, 10.21, 7.692], [1.572, 10.21, 7.692], [4.718, 3.221, 7.737], [1.573, 3.221, 7.737], [1.572, 8.316, 7.741], [4.718, 8.316, 7.741], [6.291, 5.692, 8.57], [3.145, 5.693, 8.569], [6.291, 0.609, 8.573], [3.145, 0.61, 8.572], [6.291, 7.656, 8.676], [3.145, 7.657, 8.674], [6.291, 2.567, 8.678], [3.146, 2.568, 8.679], [-0.0, 5.039, 10.328], [3.146, 5.041, 10.327], [6.291, 0.078, 10.353], [3.145, 0.08, 10.352], [6.29, 8.351, 10.5], [3.145, 8.352, 10.499], [6.29, 3.169, 10.516], [3.146, 3.171, 10.517], [4.718, 5.636, 11.256], [1.573, 5.636, 11.256], [1.575, 7.659, 11.486], [4.714, 7.659, 11.487], [1.573, 0.511, 11.4], [4.718, 0.511, 11.4], [1.572, 2.633, 11.78], [4.719, 2.633, 11.782], [-0.001, 9.626, 12.897], [3.144, 9.625, 12.893], [3.144, 5.776, 13.008], [6.29, 5.817, 12.996], [1.57, 7.771, 14.203], [4.717, 7.771, 14.203], [1.579, 1.002, 14.292], [4.707, 0.998, 14.295], [4.747, 4.156, 14.355], [1.539, 4.152, 14.35], [-0.003, 2.57, 15.79], [3.142, 2.582, 15.8], [6.289, 9.418, 15.898], [3.143, 9.416, 15.893], [6.288, 6.1, 15.95], [3.143, 6.104, 15.939], [4.711, 4.346, 17.386], [4.71, 0.931, 17.379], [4.711, 7.731, 17.434], [1.574, 4.346, 17.386], [1.574, 0.932, 17.378], [1.574, 7.73, 17.433], [3.141, 2.637, 18.941], [3.142, 9.436, 18.992], [3.141, 6.047, 19.001], [6.287, 2.642, 18.869], [6.287, 9.445, 18.987], [6.287, 6.038, 19.025], [4.681, 4.385, 20.545], [4.703, 0.876, 20.504], [4.735, 7.754, 20.588], [1.601, 4.387, 20.555], [1.58, 0.877, 20.506], [1.548, 7.754, 20.589]]}}], "notes_on_the_results": {"notes": ["in its cell the two crystals have mixed, so the interface isn't abrupt: the barrier there is that of the mixed layer found, and not of the contact's own crystal and face, and the interface energy includes the heat of that reaction, as far as this thin cell and short search let it go", "the search could add or remove atoms at the chemical potentials given, as if from a reservoir, and the interface energy includes what that gained; had the two crystals been their only source, with pure elements left over or the alloy's proportions shifted, the same cells would give 0.41 J/m², or less if those elements reacted in turn"]}, "run_times": ["structure search with the learned potential PET-MAD (203 atoms): 484 s on 16 vCPUs (Intel Xeon).", "r²SCAN relaxation in our DFT code (203 atoms): 561 s on 16 vCPUs (Intel Xeon).", "r²SCAN single point in our DFT code (203 atoms): 2,351 s on 16 vCPUs (Intel Xeon)."]}